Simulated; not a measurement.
{"formula": "OsOCl3", "space_group": "P4_2/mnm", "property": "band gap", "method": {"name": "HSE06, without phonons or spin–orbit coupling", "program": "dft", "known_error": "In our one test on a magnet of a 4d or 5d metal HSE06's gap was about 2 eV wider than the measured one, and in 44 magnetic insulators of 3d metals it missed by 0.7 eV on average."}, "notes": ["Whether the gap is direct is judged in the zone of the magnetic cell, which is twice as large as the crystal's primitive cell and folds its bands.", "Spin–orbit coupling, which is left out, may change this gap.", "An atomic sphere holds only a third to three quarters of a 4d or 5d ion's spin.", "The remaining notes are on the crystal's structure and ground state.", "The magnetic orders were compared without spin–orbit coupling, which is strong on Os, and can change which is lowest.", "r²SCAN+rVV10 can choose the wrong magnetic order, or give one to a crystal that really has none."], "caution": "The crystal's structure or ground state is in some doubt; see the notes after the results.", "values": {"band_gap_eV": 1.35, "gap_type": "direct", "least_direct_gap_eV": 1.35, "band_gap_with_spin_orbit_eV": null, "sizes_of_the_largest_moments_within_atomic_spheres_μB": {"Os": 1.02, "Cl": 0.12}}, "structure": {"cell": {"a": 10.562, "c": 3.703}, "sites": [["Os", "4f", 0.1225, 0.1225, 0], ["O", "4g", 0.3812, 0.6188, 0], ["Cl", "4g", 0.1084, 0.8916, 0], ["Cl", "8i", 0.1099, 0.3355, 0]], "relaxed_in": "r²SCAN+rVV10", "starting_structure": "a guess, made by putting other elements into another crystal's structure, and relaxing or resizing it with learned potentials"}, "ground_state": {"method": "r²SCAN+rVV10", "program": "dft", "energy_above_hull_meV_per_atom": 0, "band_gap_eV": 0.31, "band_gap_with_spin_orbit_eV": 0.21, "magnetic_order": "antiferromagnetic"}, "notes_on_the_results": {"notes": ["HSE06 with spin–orbit coupling isn't set up here for magnets. The change that the coupling makes in r²SCAN+rVV10 would leave a gap of 1.25 eV, but what it does to this partly filled shell there needn't hold in HSE06.", "The remaining notes are on the crystal's structure and ground state.", "In its magnetic order, a distortion shifts atoms by up to 0.03 Å, which is averaged out in the structure that is given.", "The ground state's band edges weren't searched for again with spin–orbit coupling, so its gap with that may be too wide."]}, "run_times": {"this_property": ["HSE06 single point with band energies (40 atoms, 8 k-points, bands at 4 k-points, spin-polarised): 74 s on 32 vCPUs (AMD EPYC)."]}}